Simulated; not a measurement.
{"material": "amorphous HfO₂", "defect": "Cu in place of Hf", "method": "These results are calculated by density functional theory, in the hybrid HSE06 unless a key names another functional. The film is modelled by 6 periodic cells, with no surface, which were chosen from 12 for a low energy and a wide gap. First the learned potential PET-MAD-S 1.6 quenched them from the melt at about 70 K/ps, with springs to keep hot anions from pairing. r²SCAN then aged each by keeping whichever of over 100 local disturbances lowered it, and r²SCAN+rVV10 relaxed it to zero stress. Plain r²SCAN then relaxed its atoms once more. Each site is a random Hf atom of a cell. The film only relaxes about the defect, and isn't melted or annealed with it, so an impurity that was there during growth may be bonded otherwise. Our plane-wave PAW DFT code relaxed each charge at fixed volume and spin, first in r²SCAN (500 eV) from distorted starts and from the neighbouring charges' structures, and then in HSE06 (450 eV) from the best of those, at Γ. Spin–orbit coupling and zero-point motion are left out. Charged cells have Kumagai and Oba's correction, and vertical levels that of Gake et al., both in our own code, with the film's dielectric constants from perturbation theory in r²SCAN, at Γ in one to three of its cells.", "known_error": "In our tests, mostly on vacancies, H and main-group guests in oxides and nitrides, a site's thermodynamic level in HSE06 moved by 0.05 eV in VASP at the same structures (root mean square), by 0.2 in a cell four times as large, and by 0.2 with 60% more starts, which moved a mean of six sites by 0.1. Most hardly moved, and a few by 1 eV or more. Those starts moved HSE06's vertical levels by 0.4 eV, and formation energies in both HSE06 and r²SCAN by 0.2, apart from two sites in Si₃N₄. Where we compared them, HSE06's gaps of such cells lay from about 1.5 eV under measured ones (SiO₂ and AlN) to about 1 over (Nb₂O₅), so whether a level near an edge is in a real film's gap isn't settled.", "check_against_measurements": "In HSE06, eleven vertical levels in amorphous oxides were 0.9 eV from measured absorption, photoemission and detrapping energies (root mean square), which misses our bar of 0.6, though an absorption also has the attraction that these leave out. The error in a change was 1.2 eV, against 2.1 for predicting none. HSE06's thermodynamic levels in two silicate glasses failed against redox potentials in melts: under 80% of pairs were in order, and changes were worse than predicting none. A melt compensates each charge and these cells don't, and the errors follow the defect's charge, by about 1 eV for each unit.", "definitions": "A level is the Fermi level at which two relaxed charges are equal in energy, whatever barrier lies between them. A vertical level keeps the atoms of its first charge, and has no attraction between electron and hole. Each method's edges are its own highest filled and lowest empty levels of the same cell with nothing added. They can be tail states, and they and the film's own traps can lie on the miscoordinated atoms that a fast quench leaves. U is the level at which a charge gains an electron less that at which it loses one. It is given only at sites where every carrier is on or beside the defect, and the spin on the Cu changes in both steps with no bond between anions made or broken, so its mean needn't be the difference of the mean levels. A carrier counts as spread if under about half of it lies in a sphere of 15 atoms' volume. So small a cell can't hold a shallow, hydrogen-like state. A state with no unpaired electron is spin-restricted. Each method has its own state of each charge, which is the lowest that it found, except that one with a spread carrier has to be 0.7 eV lower to count, and one with a carrier trapped elsewhere 0.5 eV. Charges that weren't tried can be lower, as the film itself can trap further carriers. A bond is any contact within 0.45 Å of the covalent radii's sum that no third atom bridges at over 80°. Formation energies have the Fermi level at the method's own valence edge, and exchange atoms with fcc Cu and hcp Hf. They leave out what the glass itself gained, where undoing the defect shows a gain. If the Cu held all the change, its formal valence would be the charge plus 4. An atom's spin or share is that in its Voronoi cell.", "charges_tried": ["0", "−1", "−2", "−3"], "site": "6 of 6", "place_angstrom": [4.31, 1.42, 3.61], "bonds_of_the_Hf_that_was_there_in_r2scan": "O at 2.00, O at 2.05, O at 2.06, O at 2.07, O at 2.10, O at 2.12 Å", "the_host_cells_atoms_by_number_of_bonds_in_r2scan": {"Hf": {"5": 1, "6": 12, "7": 19, "8": 4}, "O": {"2": 3, "3": 42, "4": 25, "5": 2}}, "structure_before_relaxing_made_from_the_r2scan_host": {"lattice_angstrom": [[11.318, 0.218, -0.187], [0.216, 10.967, -0.018], [-0.187, -0.018, 10.689]], "positions_angstrom": {"Hf1": [10.1, 7.27, 6.88], "Hf2": [10.08, 7.34, -0.16], "Hf3": [4.22, 4.71, 1.27], "Hf4": [3.18, 8.56, 7.41], "Hf5": [4.3, 5.72, 5.97], "Hf6": [0.74, 1.91, 9.26], "Hf7": [3.31, 7.65, 10.53], "Hf8": [9.92, 6.94, 3.65], "Hf9": [8.03, 4.73, 6.18], "Hf10": [7.99, 10.23, 10.1], "Hf11": [1.18, 5.61, 9.34], "Hf12": [7.8, 1.91, 4.42], "Hf13": [5.63, 3.45, 8.88], "Hf14": [8.94, 9.8, 5.06], "Hf15": [10.22, 3.78, 3.94], "Hf16": [-0.33, 9.79, 8.67], "Hf17": [8.78, 4.35, 9.51], "Hf18": [6.71, 10.39, 2.45], "Hf19": [6.57, 7.14, 8.35], "Hf20": [2.04, 3.28, 3.38], "Hf21": [1.45, 6.5, 2.17], "Hf22": [1.15, 5.49, 5.66], "Hf23": [7.9, 4.55, 2.11], "Hf24": [3.75, 8.6, 3.21], "Hf25": [6.62, 7.55, 4.53], "Hf26": [10.22, 2.08, 1.03], "Hf27": [1.9, 0.21, 1.03], "Hf28": [3.78, 1.9, 6.77], "Hf29": [4.54, -0.04, 9.56], "Hf30": [0.54, 1.5, 5.99], "Hf31": [6.94, 7.34, 1.05], "Hf32": [6.18, 10.42, 6.59], "Hf33": [1.08, 9.06, 5.13], "Hf34": [10.05, 9.96, 1.89], "Hf35": [8.76, 1.84, 7.6], "O36": [9.69, 5.17, 2.56], "O37": [3.11, 9.21, 5.15], "O38": [9.78, 5.43, 5.28], "O39": [1.72, 8.12, 3.36], "O40": [7.88, 0.41, 6.14], "O41": [3.01, 9.28, 1.21], "O42": [3.91, 9.16, 9.28], "O43": [-0.02, 0.03, 1.91], "O44": [1.46, 3.71, 9.03], "O45": [4.67, 6.93, 7.61], "O46": [5.22, 1.12, 5.49], "O47": [6.82, 5.11, 8.75], "O48": [8.09, 9.11, 1.48], "O49": [5.84, 8.35, 2.53], "O50": [0.67, 3.43, 5.29], "O51": [7.43, 2.56, 8.99], "O52": [6.85, 9.63, 4.55], "O53": [2.89, 4.73, 4.82], "O54": [10.83, 1.2, 7.48], "O55": [6.56, 8.44, 6.69], "O56": [8.64, 3.49, 0.59], "O57": [6.64, 10.46, 8.54], "O58": [4.18, 3.32, 2.84], "O59": [8.41, 6.46, 7.53], "O60": [6.31, 1.42, 3.07], "O61": [10.65, 7.96, 8.67], "O62": [4.65, 7.15, 4.48], "O63": [10.56, 7.67, 1.81], "O64": [8.84, 0.55, 0.82], "O65": [4.28, 10.51, 7.26], "O66": [7.81, 4.04, 4.18], "O67": [8.43, 6.07, 0.42], "O68": [6.09, 5.48, 1.71], "O69": [6.28, 10.68, 0.41], "O70": [13.85, 1.58, 2.38], "O71": [8.97, 2.56, 2.78], "O72": [8.68, 7.77, 5.19], "O73": [9.27, 3.87, 7.57], "O74": [4.69, 10.48, 3.01], "O75": [0.48, 5.53, 3.71], "O76": [0.31, 5.68, 7.47], "O77": [3.1, 5.57, 10.33], "O78": [8.67, 10.98, 3.39], "O79": [-0.68, 5.29, -0.74], "O80": [1.95, 1.55, 7.47], "O81": [4.43, 3.86, 7.11], "O82": [10.03, 2.55, 9.59], "O83": [2.17, 4.61, 1.87], "O84": [4.95, 3.51, 10.67], "O85": [4.87, 1.65, 8.45], "O86": [10.4, 9.15, 3.78], "O87": [9.76, 2.22, 5.3], "O88": [2.78, 1.97, 4.98], "O89": [3.51, 6.84, 1.9], "O90": [2.57, 6.8, 6.28], "O91": [0.65, 10.94, 4.84], "O92": [10.21, 9.42, -0.15], "O93": [1.0, 6.91, 0.3], "O94": [5.38, 7.29, 10.3], "O95": [8.98, 0.03, 8.69], "O96": [7.32, 2.83, 6.29], "O97": [11.37, 7.46, 5.24], "O98": [12.01, 2.19, 11.05], "O99": [2.2, 7.41, 8.86], "O100": [10.13, 9.39, 6.61], "O101": [0.15, 2.76, 2.81], "O102": [7.8, 8.15, 9.74], "O103": [3.03, 0.9, 10.38], "O104": [7.86, 6.76, 3.06], "O105": [1.33, 9.34, 7.2], "O106": [0.72, -0.22, 9.83], "O107": [6.39, 5.84, 5.77], "Cu108": [4.31, 1.42, 3.61]}}, "gap_in_hse06_ev": 5.61, "gap_in_r2scan_ev": 4.49, "levels": [{"charges": "0/−1", "above_valence_edge_in_hse06_ev": 1.09, "below_conduction_edge_in_hse06_ev": 4.52, "above_valence_edge_in_r2scan_ev": 0.46, "notes_on_hse06": ["Here a carrier lies mainly on the film's atoms beyond the defect's first neighbours at charge 0, in a trap that the film has anyway or that the defect made."]}, {"charges": "−1/−2", "above_valence_edge_in_hse06_ev": 1.88, "below_conduction_edge_in_hse06_ev": 3.73, "above_valence_edge_in_r2scan_ev": 1.58}, {"charges": "−2/−3", "above_valence_edge_in_hse06_ev": 4.2, "below_conduction_edge_in_hse06_ev": 1.42, "above_valence_edge_in_r2scan_ev": 3.25}], "vertical_levels": [{"from_charge": "−1", "to_charge": "−2", "above_valence_edge_in_hse06_ev": 3.05, "below_conduction_edge_in_hse06_ev": 2.56}, {"from_charge": "−2", "to_charge": "−1", "above_valence_edge_in_hse06_ev": 0.8, "below_conduction_edge_in_hse06_ev": 4.81}, {"from_charge": "−2", "to_charge": "−3", "above_valence_edge_in_hse06_ev": 5.62, "below_conduction_edge_in_hse06_ev": -0.01, "notes_on_hse06": ["Here it lies within the conduction band."]}, {"from_charge": "−3", "to_charge": "−2", "above_valence_edge_in_hse06_ev": 1.71, "below_conduction_edge_in_hse06_ev": 3.9}], "u_by_charge_in_hse06_ev": {"−2": 2.31}, "states_in_hse06": [{"charge": "0", "unpaired_electrons": 1, "carriers": "some trapped elsewhere in the film", "lowest_of_the_charges_tried_at_fermi_levels": "below 1.09 eV", "formation_energy_in_r2scan_ev": 10.08, "bonds_of_the_added_Cu": "O at 1.80, O at 1.81, O at 1.82, O at 1.84 Å", "atoms_with_most_spin": [{"atom": "O98", "spin": 0.55, "from_the_added_atom_angstrom": 4.2, "bonds": "Hf at 2.09, Hf at 2.15, Hf at 2.31 Å"}, {"atom": "O82", "spin": 0.39, "from_the_added_atom_angstrom": 6.3, "bonds": "Hf at 2.12, Hf at 2.29, Hf at 2.30, Hf at 2.79 Å"}], "other_minima": [{"uncorrected_energy_over_this_in_hse06_ev": 0.55, "unpaired_electrons": 1}], "unpaired_electrons_tried_in_either_method": [1, 3], "starts": {"HSE06": 3, "r²SCAN": 18}, "largest_force_ev_per_angstrom": 0.014, "relaxed_positions_of_atoms_that_moved_over_0.15_angstrom": {"Hf6": [1.03, 1.85, 9.25], "Hf12": [7.5, 1.91, 4.58], "Hf13": [5.75, 3.36, 8.75], "Hf15": [10.15, 3.69, 4.08], "Hf20": [2.14, 3.17, 3.42], "Hf26": [10.15, 2.06, 1.21], "Hf27": [1.83, 0.08, 1.0], "Hf28": [3.91, 1.89, 6.52], "Hf30": [0.68, 1.52, 6.03], "O46": [5.51, 1.19, 5.51], "O50": [0.59, 3.47, 5.43], "O51": [7.56, 2.51, 9.07], "O54": [10.95, 1.3, 7.58], "O58": [4.19, 3.2, 2.71], "O60": [6.2, 1.47, 2.97], "O66": [7.67, 4.01, 4.3], "O70": [13.92, 1.57, 2.24], "O71": [8.88, 2.55, 2.9], "O80": [2.11, 1.51, 7.49], "O81": [4.53, 3.83, 6.99], "O82": [10.26, 2.55, 9.86], "O84": [4.95, 3.56, 10.5], "O87": [9.6, 2.25, 5.45], "O88": [2.56, 1.87, 5.02], "O91": [0.5, 10.94, 4.94], "O96": [7.26, 2.87, 6.5], "O98": [11.95, 2.32, 11.1], "O101": [0.16, 2.66, 3.0], "O103": [2.86, 0.94, 10.26], "Cu108": [4.37, 1.41, 2.8]}}, {"charge": "−1", "unpaired_electrons": 0, "carriers": "on or beside the defect", "lowest_of_the_charges_tried_at_fermi_levels": "above 1.09 eV and below 1.88 eV", "formation_energy_in_r2scan_ev": 10.54, "correction_included_in_hse06_ev": 0.27, "bonds_of_the_added_Cu": "O at 1.79, O at 1.81, O at 1.82, O at 1.84 Å", "unpaired_electrons_tried_in_either_method": [0, 2], "starts": {"HSE06": 1, "r²SCAN": 12}, "largest_force_ev_per_angstrom": 0.018, "relaxed_positions_of_atoms_that_moved_over_0.15_angstrom": {"Hf12": [7.55, 1.92, 4.56], "Hf20": [2.15, 3.13, 3.43], "Hf28": [3.86, 1.83, 6.58], "O46": [5.49, 1.19, 5.53], "O50": [0.58, 3.48, 5.4], "O58": [4.19, 3.19, 2.71], "O84": [4.92, 3.59, 10.52], "O87": [9.63, 2.25, 5.42], "O88": [2.54, 1.87, 5.07], "O91": [0.52, 10.94, 4.95], "O96": [7.28, 2.87, 6.45], "Cu108": [4.4, 1.4, 2.84]}}, {"charge": "−2", "unpaired_electrons": 1, "carriers": "on or beside the defect", "lowest_of_the_charges_tried_at_fermi_levels": "above 1.88 eV and below 4.20 eV", "formation_energy_in_r2scan_ev": 12.12, "correction_included_in_hse06_ev": 0.73, "bonds_of_the_added_Cu": "O at 1.89, O at 1.92, O at 1.92, O at 1.93 Å", "atoms_with_most_spin": [{"atom": "Cu108", "spin": 0.7}], "unpaired_electrons_tried_in_either_method": [1], "starts": {"HSE06": 1, "r²SCAN": 13}, "largest_force_ev_per_angstrom": 0.03, "relaxed_positions_of_atoms_that_moved_over_0.15_angstrom": {"Hf12": [7.64, 1.91, 4.5], "Hf20": [2.2, 3.13, 3.37], "Hf28": [3.85, 1.84, 6.58], "O46": [5.44, 1.17, 5.56], "O50": [0.57, 3.5, 5.43], "O58": [4.18, 3.31, 2.69], "O84": [4.92, 3.62, 10.52], "O88": [2.53, 1.91, 5.07], "O91": [0.52, 10.93, 4.94], "Cu108": [4.42, 1.42, 2.89]}}, {"charge": "−3", "unpaired_electrons": 0, "carriers": "on or beside the defect", "lowest_of_the_charges_tried_at_fermi_levels": "above 4.20 eV", "formation_energy_in_r2scan_ev": 15.36, "correction_included_in_hse06_ev": 1.41, "bonds_of_the_added_Cu": "O at 1.87, O at 1.90, O at 2.01 Å", "other_minima": [{"uncorrected_energy_over_this_in_hse06_ev": 0.1, "unpaired_electrons": 0}], "unpaired_electrons_tried_in_either_method": [0, 2], "starts": {"HSE06": 2, "r²SCAN": 14}, "largest_force_ev_per_angstrom": 0.033, "relaxed_positions_of_atoms_that_moved_over_0.15_angstrom": {"Hf6": [0.86, 1.82, 9.21], "Hf10": [7.85, 10.32, 10.1], "Hf12": [7.96, 1.92, 4.32], "Hf15": [10.42, 3.82, 3.92], "Hf18": [6.3, 10.48, 2.41], "Hf20": [2.39, 2.81, 3.16], "Hf22": [1.2, 5.38, 5.76], "Hf28": [3.65, 2.4, 6.48], "Hf29": [4.38, 0.03, 9.35], "O42": [3.71, 9.2, 9.36], "O46": [5.09, 1.25, 5.67], "O48": [7.92, 9.28, 1.49], "O50": [0.49, 3.5, 5.63], "O53": [2.99, 4.36, 5.42], "O57": [6.57, 10.73, 8.49], "O58": [4.32, 3.58, 2.92], "O60": [6.5, 1.35, 3.05], "O65": [4.32, 10.25, 7.29], "O67": [8.5, 6.23, 0.4], "O69": [6.07, 10.77, 0.32], "O70": [14.13, 1.49, 1.98], "O71": [9.1, 2.68, 2.72], "O74": [4.54, 10.35, 3.15], "O78": [8.98, 11.09, 3.46], "O81": [4.7, 4.1, 7.24], "O85": [4.59, 1.79, 8.29], "O88": [2.38, 1.81, 4.93], "O91": [0.45, 10.82, 4.89], "O92": [10.01, 9.38, -0.11], "O101": [0.34, 2.65, 2.95], "O102": [7.53, 8.3, 9.69], "O103": [2.74, 0.89, 10.08], "O106": [0.56, -0.3, 9.86], "Cu108": [5.02, 2.27, 4.06]}}]}